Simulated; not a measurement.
{"material": "amorphous Al₇₂La₂₈ oxide", "nominal_atomic_percent": {"Al": 28.8, "La": 11.2, "O": 60.0}, "how_its_cells_were_made": "The learned potential PET-MAD-S 1.6 cooled 6 melts of about 100 atoms (starting temperature 3600 to 3700 K) at 80 to 82 K/ps, with its pressure corrected to DFT's, to 45% of their starting temperature, and then to 300 K in a few ps. VASP, in r²SCAN+rVV10 without spin, then relaxed each glass's atoms and volume at 0 K. Springs kept the hot anions from pairing. So fast a quench leaves more disorder than a real glass has, and the composition may really crystallise or unmix.", "cell": "Number 3 of 6. One cell's values scatter about the glass's.", "atoms_in_the_cell": {"Al": 29, "La": 11, "O": 60}, "structure": {"method": "A learned potential's quench, last relaxed in r²SCAN+rVV10 by our DFT code.", "cubic_cell_side_angstrom": 10.795, "positions_angstrom": {"Al": [[6.67, 7.63, 1.67], [0.16, 10.13, 1.73], [9.33, 6.38, 0.15], [5.25, 0.96, 9.43], [5.07, 9.01, 7.56], [7.74, 3.02, 9.29], [6.69, 0.91, 7.04], [2.35, 10.19, 5.92], [10.46, 8.43, 5.77], [6.47, 4.97, 0.56], [2.87, 7.83, 7.91], [1.16, 1.19, 10.23], [3.04, 9.05, 2.81], [4.09, 0.69, 1.06], [9.24, 2.99, 6.28], [4.08, 6.42, 1.9], [10.66, 2.56, 2.97], [0.48, 5.22, 6.29], [4.47, 8.74, 10.59], [6.06, 2.3, 2.01], [0.85, 1.66, 7.12], [5.93, 3.39, 5.97], [1.05, 6.37, 9.6], [7.41, 8.54, 6.27], [9.76, 3.37, 0.39], [3.83, 1.96, 7.1], [8.97, 8.29, 3.01], [7.45, 8.53, 9.5], [10.65, 3.97, 8.77]], "La": [[5.43, 10.48, 4.18], [4.45, 4.94, 8.57], [8.95, 0.54, 4.56], [8.15, 4.83, 3.66], [8.08, 0.14, 0.84], [1.08, 6.46, 3.28], [8.26, 5.95, 7.6], [10.44, 9.56, 8.73], [3.14, 3.33, 4.2], [5.06, 6.46, 5.11], [2.68, 3.69, 0.72]], "O": [[6.78, 4.45, 9.69], [5.56, 8.71, 5.83], [8.54, 2.25, 10.68], [10.05, 1.38, 6.49], [4.75, 5.33, 0.46], [2.29, 5.15, 9.7], [0.11, 5.65, 8.15], [4.3, 10.46, 10.33], [4.33, 10.11, 2.15], [9.46, 6.63, 3.0], [6.28, 4.84, 6.98], [6.88, 3.8, 1.77], [5.23, 1.48, 6.04], [0.47, 6.92, 5.62], [0.14, 10.72, 0.07], [7.7, 6.29, 0.97], [7.52, 2.4, 6.07], [6.72, 1.81, 8.59], [3.11, 10.08, 4.38], [6.7, 8.12, 7.96], [4.04, 2.15, 8.81], [3.35, 7.44, 3.51], [0.25, 6.61, 0.36], [10.25, 0.85, 2.5], [6.29, 8.48, 0.11], [1.35, 9.13, 2.42], [9.52, 4.75, 5.95], [7.27, 8.81, 2.81], [0.44, 2.88, 10.24], [3.6, 7.87, 1.01], [1.05, 0.75, 8.57], [9.7, 9.09, 4.35], [3.51, 6.47, 7.02], [7.03, 1.11, 2.92], [5.76, 4.13, 4.38], [4.35, 2.08, 2.37], [5.57, 10.62, 8.04], [2.99, 5.12, 2.49], [4.31, 8.03, 8.98], [2.4, 1.22, 6.29], [9.5, 9.14, 1.56], [9.04, 3.39, 8.11], [1.55, 2.74, 2.72], [2.56, 1.36, 0.44], [1.47, 4.72, 4.9], [8.79, 7.41, 9.62], [9.14, 8.39, 6.95], [1.42, 7.91, 8.85], [8.23, 10.07, 9.53], [9.5, 4.76, 10.17], [5.69, 6.57, 2.63], [7.43, 10.39, 6.06], [0.72, 9.72, 6.33], [3.31, 9.32, 7.09], [9.92, 3.83, 2.02], [9.61, 2.79, 4.37], [5.75, 1.43, 0.4], [7.45, 6.93, 5.44], [0.8, 3.41, 7.33], [4.07, 3.6, 6.5]]}}, "density": {"method": "The volume that VASP's r²SCAN+rVV10 gave after the learned potential's quench.", "known_error": "It was 4% from the measured density (root mean square) in 45 oxide glasses and dense films.", "g_per_cm3": 4.32}, "thermal_conductivity": {"method": "Calculated by the harmonic theory of Allen and Feldman, in r²SCAN+rVV10 without spin, by our plane-wave PAW DFT code. That relaxed the cell's atoms again at its volume, to 0.003 eV/Å, and found its force constants by perturbation theory, at 500 eV and Γ. They were interpolated to 4×4×4 wavevectors, with the long-ranged forces of the Born charges. A mode's diffusivity sums its couplings to the others by the heat flux, and we gave that sum's delta function a Gaussian's standard deviation of 1.3 meV, which is four spacings of the lower half of the modes. The modes have Bose–Einstein statistics, and the structure is frozen at every temperature. Anharmonicity, the long free paths of sound waves, any electrons' heat and a film's interfaces are left out.", "known_error": "It usually reads low, and it failed its check on films. For about 55 bulk oxide glasses at room temperature, it gave a median 0.8 of the measured value, and 0.65 to 1.1 for eight in ten. About a quarter of those were measured as diffusivities, which we multiplied by our own heat capacities. For 19 oxide and nitride films the median was 0.8 too, but that range was 0.5 to 1.6, and it predicted the changes between one laboratory's films no better than assuming none. In–Zn and In–Ga–Zn oxides read 0.45 to 0.75, and no oxide of Hf or Zr could be checked. Other temperatures are nearly unchecked, and the cold values can be much lower still, as Si₃N₄'s was at 100 K.", "at_300_k_w_per_m_k": 0.969, "along_x_y_and_z_at_300_k_w_per_m_k": [1.03, 0.933, 0.942], "by_temperature_w_per_m_k": {"100 K": 0.421, "150 K": 0.626, "200 K": 0.778, "250 K": 0.889, "300 K": 0.969, "400 K": 1.07, "500 K": 1.13, "600 K": 1.16}}, "dielectric_response": {"method": "Perturbation theory in r²SCAN+rVV10 by our DFT code, on a shifted 2×2×2 mesh, with the ions' part from the harmonic modes at Γ. One soft mode can dominate that part in a cell.", "known_error": "These weren't themselves checked against measurements. In 356 oxide cells both constants were a median 2% above those of a method in VASP, whose static constant erred by about 25% against measured oxides. That one was 1.6 to 1.8 times too high for five of nine films with much La or Zr, and only 0.4 to 0.6 of the four highest measured constants, those of Nb₂O₅, SrTa₂O₆, LaLuO₃ and a bismuth borate.", "electronic_dielectric_constant": 3.27, "static_dielectric_constant": 12.3, "mean_born_charges_e": {"Al": 2.72, "La": 3.96, "O": -2.04}}, "run_times": ["r²SCAN+rVV10 relaxation, perturbation theory with a field and Allen–Feldman sums in our DFT code (100 atoms): 712 s on 16 vCPUs (AMD EPYC)."]}